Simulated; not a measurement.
{"formula": "SiP", "space_group": "Cmc2_1", "property": "point defect", "of": {"defect": "Ge on P's site", "site": ["P", "4a", 0, 0.0004, 0.6401]}, "method": {"name": "r²SCAN+rVV10 supercell at one k-point, searched from several starting structures in PBEsol, corrected for its size, and set against HSE06's band edges", "program": "VASP 6.6.1, with our DFT code for the band edges and the permittivity, and pydefect 0.10.1 for the correction", "known_error": "Twenty-four acceptors' levels were 0.26 eV from measured ones on average, and mostly too deep; formation energies were 0.5 eV off for Schottky and Frenkel pairs, nearly all in halides, and a like calculation of neutral oxygen vacancies was 0.8 eV off."}, "notes": ["The remaining notes are on the crystal's structure and ground state.", "The gap in r²SCAN+rVV10 is typically 20 to 30% too narrow, by our tests."], "caution": "Some of these results are doubtful; see the notes after them.", "structure": {"cell": {"a": 3.518, "b": 20.508, "c": 13.829}, "sites": [["Si", "4a", 0, 0.0599, 0], ["Si", "4a", 0, 0.1707, 0.0416], ["Si", "4a", 0, 0.202, 0.6129], ["Si", "4a", 0, 0.205, 0.4438], ["Si", "4a", 0, 0.4326, 0.9288], ["Si", "4a", 0, 0.4356, 0.0981], ["P", "4a", 0, 0.0004, 0.6401], ["P", "4a", 0, 0.1138, 0.3521], ["P", "4a", 0, 0.2311, 0.9018], ["P", "4a", 0, 0.3106, 0.6423], ["P", "4a", 0, 0.3444, 0.1897], ["P", "4a", 0, 0.4589, 0.3993]], "relaxed_in": "r²SCAN+rVV10", "starting_structure": "a measured one from the Crystallography Open Database"}, "values": {"host_band_gap_eV": 1.87, "stable_charges": [0, -1], "transition_levels": [{"charges": "0/-1", "above_valence_band_eV": 0.54, "below_conduction_band_eV": 1.33}], "formation_energy_with_fermi_level_at_valence_band_top_eV": {"+1": 1.8, "0": 1.41, "-1": 1.94}, "formation_energy_with_fermi_level_in_mid_gap_eV": 1.01, "growth_for_these_energies": {"favours_the_defect": "most", "chemical_potentials_from_elements_at_0_K_eV": {"Ge": 0.0, "P": -0.34}, "in_equilibrium_with": ["elemental Ge", "elemental Si"]}, "unpaired_electrons": {"0": 1, "-1": 0}, "capture_of_a_carrier": {"charge_before": 0, "captures": "electron", "zero_phonon_line_eV": 1.33, "relaxation_energy_eV": 0.28, "mean_phonon_energy_meV": 30, "huang_rhys_factor": 9.6, "classical_barrier_to_nonradiative_capture_eV": 0.97, "emission_peak_if_radiative_eV": 1.05, "emission_width_at_300_K_eV": 0.3}}, "ground_state": {"method": "r²SCAN+rVV10", "program": "our DFT code", "energy_above_hull_meV_per_atom": 0, "magnetic_order": "none"}, "notes_on_the_results": {"notes": ["Charges from +1 to −1 were calculated, in a supercell of 72 atoms whose images lie 10.6 Å apart. There, at one mean-value k-point, away from Γ, VASP relaxed ten defect structures with PBEsol, and then, with r²SCAN+rVV10, the best at each charge that the defect held. A relaxation stops, often at its first step in the second functional, once it is predicted to gain under 4 meV more in the first or 8 meV in the second, and that gain is counted. One that runs out of steps may have up to 50 meV left. The size correction (after Kumagai and Oba) uses a static permittivity of 6.8 to 10.8 by axis. Of three sites it is on the one that is lowest at a charge of −1, by 0.01 and 0.02 eV in PBEsol. Its other charges were started only there, and on another site its levels may differ. Of the six sites that P has, only three were calculated.", "Aligned by the mean electrostatic potential, HSE06's valence-band top lies 0.28 eV below r²SCAN+rVV10's, and its conduction-band bottom 0.16 eV above r²SCAN+rVV10's, whose gap is 1.43 eV with the supercell's settings. Unless it is said below, a deep level stays put while those edges move, so its depth changes by that edge's shift.", "No positive state was found to be stable in the gap (though the crossing (+1/0) lies only 0.39 eV inside the valence band).", "At a charge of −1, it has 3 Si at 2.39 to 2.45 Å, where P had 3 Si at 2.27 to 2.30 Å, and lies 0.4 Å off the site. At a charge of 0, with one unpaired electron and 45% of the atoms' spin on one Ge, it has 3 Si at 2.35 to 2.41 Å, where P had 3 Si at 2.27 to 2.30 Å.", "At a charge of 0 the defect can capture an electron from the conduction-band bottom, which frees 1.33 eV. The atoms then move, by 3.8 amu^½ Å in mass-weighted distance, and give 0.28 eV to phonons, so the emission peaks at 1.05 eV. By the forces that set off that motion, the phonons' mean energy is 30 meV, and so the Huang–Rhys factor is 9.6. That makes the band 0.22 eV wide at half its height in the cold, and 0.30 eV at 300 K. The two states' parabolas cross 0.97 eV up, which is the classical barrier to capture without light. Any error in HSE06's gap passes into these energies. Stiff modes rule the phonons' mean energy, so the Huang–Rhys factor is a lower bound. In our tests in GaN, this method's emission peaks were 0.15 to 0.9 eV too low.", "At a charge of +1, where it isn't stable, the last carriers may be the band's own, which only so small a cell holds near the defect. Only the nearest neighbours are listed, so longer bonds may be left out."]}, "run_times": {"this_property": ["Our DFT code, r²SCAN single point (24 atoms, 20 k-points): 20 s on 4 vCPUs (AMD EPYC).", "Our DFT code, r²SCAN single point (24 atoms, 135 k-points): 18 s on 16 vCPUs (AMD EPYC).", "Our DFT code, r²SCAN single point with band energies, 3 runs (24 atoms, 20 k-points): from 9 s (bands at 15 k-points) to 26 s (bands at 67 k-points) on 16 vCPUs (AMD EPYC), summing to 50 s.", "Our DFT code, HSE06 single point with band energies (24 atoms, 40 k-points, bands at 5 k-points): 3.5 min on 32 vCPUs (AMD EPYC).", "Our DFT code, r²SCAN single point with band energies (24 atoms, 81 k-points, bands at 4 k-points): 11 s on 16 vCPUs (AMD EPYC).", "Our DFT code, r²SCAN DFPT Γ-point phonons, permittivity and Born charges with their ground state (24 atoms, 40 k-points, further k-points of its own for the field's response): 2.0 min on 16 vCPUs (AMD EPYC).", "pydefect, finite-size charge corrections, 11 runs: 2 to 3 s each on 4 vCPUs (AMD EPYC), summing to 23 s.", "Its runs, timed or not, include those on the perfect crystal, and any on an element, but not those behind its hull of competing phases."]}}